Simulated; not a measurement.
{"formula": "SrHf2S4", "space_group": "Cmcm", "property": "plasma frequency and Fermi velocity", "method": {"name": "r²SCAN", "program": "The DFT code and BoltzTraP2 26.3.1", "known_error": "In our tests on 28 metals, its plasma frequencies missed the measured ones by 13% in the median and were mostly too high, most of all in the magnets Fe and FeSn, at 1.7 and 2.6 times the measured."}, "notes": ["BoltzTraP2 interpolated the bands from 2294 irreducible k-points. The sums over the Fermi surface are at 300 K, without spin–orbit coupling. The plasma frequency is Drude's, unscreened. All electrons are taken to have one mean free path λ, which isn't calculated. Correlations that make electrons heavier are left out."], "values": {"plasma_frequency_eV": 2.08, "rms_fermi_velocity_1e5_m_per_s": 3.53, "resistivity_times_mean_free_path_1e-16_ohm_m2": 44.8, "lowest_plasma_frequency_eV": 1.18, "highest_plasma_frequency_eV": 2.72, "resistivity_times_mean_free_path_along_best_axis_1e-16_ohm_m2": 32.7, "resistivity_times_mean_free_path_along_worst_axis_1e-16_ohm_m2": 106}, "structure": {"cell": {"a": 3.807, "b": 12.164, "c": 12.792}, "sites": [["Sr", "4c", 0, 0.1184, 0.25], ["Hf", "8f", 0, 0.3788, 0.0605], ["S", "4a", 0, 0, 0], ["S", "4c", 0, 0.4348, 0.25], ["S", "8f", 0, 0.2648, 0.609]], "relaxed_in": "r²SCAN", "starting_structure": "a calculated one from the Alexandria database"}, "ground_state": {"method": "r²SCAN", "program": "dft", "energy_above_hull_meV_per_atom": 79, "magnetic_order": "none"}, "notes_on_the_results": {"notes": ["The plasma frequency is 2.72 eV along a, 2.06 along c and 1.18 along b, with a root mean square of 2.08. On their own k-mesh, these sums have 0.28 states per eV and atom at the Fermi level.", "The resistivity times λ is 32.7 × 10⁻¹⁶ Ω m² along a, 37.1 along c and 106 along b, with a harmonic mean of 44.8."]}, "run_times": {"this_property": ["r²SCAN single point with band energies, 10 runs (14 atoms, 180 k-points): from 12 s (bands at 54 k-points) to 42 s (bands at 1,147 k-points) on 16 vCPUs, summing to 4.1 min.", "BoltzTraP2, band interpolation and Boltzmann transport, 5 runs (14 atoms, 6 bands): from 2 s (54 irreducible k-points) to 26 s (2,294 irreducible k-points) on 4 vCPUs (Intel Xeon), summing to 38 s.", "Together these used 68 vCPU-minutes."]}}